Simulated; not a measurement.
{"subject": "A step of wet etching: the Si–O bond of SiF₃–OB(OH)₃⁻, attacked in water by OH⁻, with 3 further water molecules", "context": "The cluster is a free molecule that stands for one site of borosilicate glass, with no lattice to hold it. The etchant is met in TMAH, KOH and ammonia baths. Clusters and etchants are crossed systematically, so this needn't be a workable etch, and one step's rate isn't a film's etch rate.", "cluster_smiles": "O[B-](O)(O)[O:2][Si:1](F)(F)F", "etchant_smiles": "[OH-:3]", "numbered_atoms": "1 is the centre, 2 leaves it, and 3 or an atom like it attacks. Protons on N, O, S and halogens are free to move, so the names are of the starting forms.", "total_charge": -2, "method": {"search": "A learned potential (OrbMol-v2), with a correction for the solvent that we fitted to DFT, searched at random for the complexes, intermediates and saddles, with protons passing directly or by way of the other molecules. It kept only paths on which the named etchant breaks the named bond, though a water may bind the centre too, and which leave the cluster's other bonds whole. So an attack by another of the molecules, on another bond or on a capping group may be faster. Most of that search ran on a quicker network that we taught to copy the potential, which then refined the lowest. All structures are closed shells, so no path by way of radicals, or of the solid's own electrons and holes, was searched.", "structures_and_vibrations": "B3LYP-D4 in PySCF, in a C-PCM continuum of water with SMD's radii (but at least 2 Å for metals), then converged the lowest candidates, followed each saddle downhill to both its ends by relaxations in short steps, and gave the vibrations, by differences of its forces. Its basis is def2-SVP on H to F, and def2-TZVP on heavier atoms without the main groups' f functions, with diffuse functions on N, chalcogens and halogens. Every structure, vibration and energy here is from DFT or beyond. ", "energies": "Final energies are single points by PySCF, in the def2-TZVPD basis with density fitting, in SMD's continuum of water at 25 °C, with SMD18's radii for Br and I and at least 2 Å for each metal. Elements past Kr have def2's scalar-relativistic core potentials, and there is no other relativity, no spin–orbit coupling and no counterpoise correction. The second continuum is C-PCM, with 1.2 times the van der Waals radii (1.32 Å for H, and at least 2.4 Å for metals) and no surface tensions. The values in a vacuum are on the same structures. There most ions with two or more negative charges don't bind their last electrons, which only the basis holds in. CCSD(T) is a composite estimate of its basis limit in a vacuum, with ωB97M-V's solvation energy added: Hartree–Fock in quadruple zeta, MP2's correlation extrapolated from triple and quadruple zeta (both by PySCF), and Psi4's DLPNO-CCSD(T) less its local MP2 in triple zeta, with its normal cut-offs, but for a tight one on pairs and looser ones on triples. The bases are jun-cc-pV(n+d)Z for H, B to F and Al to Cl, cc-pwCVnZ for the d block, and aug-cc-pwCVnZ less its highest diffuse shell for the heavier p block, with core potentials from Cu on. The d block's outer cores and the heavier p block's d shells are correlated, and other cores are frozen. On 14 small reactions of ours, the local approximation was 0.014 eV (0.6% of their mean size) from canonical CCSD(T) on average, and at most 0.04 eV (3%), and bound every complex a little too weakly.", "charges_and_bond_orders": "Charges, Wiberg's bond orders (both in intrinsic atomic orbitals) and frontier levels are ωB97M-V's in SMD. Atoms are numbered by their lines in that point's own structure, and angles are in degrees.", "free_energies": "A free energy adds to each method's energy the zero-point and thermal terms of a rigid rotor and harmonic oscillator, with Grimme's free-rotor entropy for soft modes, at 1 mol/L. Each state is the lowest arrangement that was found for it, with no symmetry number or entropy of conformers, so values are for one bond. Changes of conformer and of hydrogen bonds, the moves of protons away from an intermediate's centre or within the reactants' and products' complexes, and a metal's uptake of water are all taken to be fast.", "barriers_and_rates": "The barrier is the largest rise in free energy along the path, from the separate reactants, their complex, or any intermediate that is reached before that rise's top. B3LYP-D4, with estimated thermal terms, judges which minima off the path are so reached. But where such a minimum seemed deep enough to raise the barrier, and its way in lay within about 30 kJ/mol of that top, ωB97M-V at 25 °C settles it for all methods. Every method's barrier is along the path that is lowest by ωB97M-V, which needn't be its own lowest. Rates are Eyring's, with no tunnelling or recrossing. The continuum is that of pure water at 25 °C at every temperature, which is a rough stand-in for a hot or concentrated bath, and its own entropy is counted in the energy. Bringing molecules together costs a gas's entropy here, so a barrier from the separate reactants probably grows too fast with temperature, by roughly 15 kJ/mol in 100 K, and these rates give no reliable activation energy."}, "known_errors": "These calculations missed their check against measurements, in every method. On 31 measured rates of molecules in water, ωB97M-V's barriers are 13 kJ/mol (17%) off on average, which is over a hundredfold in rate. It orders 49 of 53 clearly different pairs of molecules' rates rightly, but its differences are about as far off as the measured ones are large. Against 19 etch rates of Si, Ge and their compounds, each taken as one site's barrier, it's 27 kJ/mol (30%) off, and orders only 16 of 21 clear pairs rightly, so it doesn't predict selectivities. Its 22 activation energies are 30 kJ/mol (51%) too low on average. No molecule tested an oxidation, fluoride's attack on Si, or any bond of Si or Ge but Si–O, and nothing tested HfO₂, ZrO₂, a low-k film or any III–V compound but AlN. For Si–O bonds, ωB97M-V's barriers are 13 kJ/mol (19%) too high on average for four methylsiloxanes with H₃O⁺ and OH⁻, but 30 (30%) too low against six etch rates of silica. Water's own path also runs in such a bath, so a barrier above water's doesn't mean that this etchant slows the step. In our own tests, three new searches in place of the one, with an earlier and less thorough way of following them up, moved 102 barriers by 4 kJ/mol (6%) on average, 13 of them by over 10, and by at most 26. Converging and vibrating the structures again in a triple-zeta basis on every atom moved 21 smaller cases' barriers by 1.2 kJ/mol (1.4%) on average, and by at most 4. The forces leave out the grid's response. Adding it, on a finer grid, moved 34 structures' free energies by 0.3 kJ/mol on average (0.4% of a typical barrier), and by at most 3.", "separate_reactants": {"about": "The zero of every level is the cluster alone at 1 mol/L, and the etchant together with its waters at 1 mol/L, each in the continuum.", "cluster": {"centre": "Si6", "centre's_charge": 2.11, "centre's_neighbours": [{"atoms": "Si6–O5", "group": "O(B), which leaves", "length_ang": 1.568, "bond_order": 0.88, "charge": -0.95, "hydrogen_bonds_accepted": 0}, {"atoms": "Si6–F7", "group": "F", "length_ang": 1.597, "bond_order": 0.64, "charge": -0.58, "hydrogen_bonds_accepted": 0, "angle_from_the_leaving_atom": 115}, {"atoms": "Si6–F8", "group": "F", "length_ang": 1.597, "bond_order": 0.64, "charge": -0.58, "hydrogen_bonds_accepted": 0, "angle_from_the_leaving_atom": 116}, {"atoms": "Si6–F9", "group": "F", "length_ang": 1.597, "bond_order": 0.64, "charge": -0.58, "hydrogen_bonds_accepted": 0, "angle_from_the_leaving_atom": 110}], "highest_filled_eV": -10.279, "lowest_empty_eV": 0.675}, "etchant_with_its_waters": {"molecules": "OH⁻ + 3 H₂O", "highest_filled_eV": -9.85}}, "mechanism": "associative: the centre takes a new group, and the bond breaks afterwards", "lowest_path_found": [{"point": "the reactants' complex", "molecules": "BSiH₃O₄F₃⁻ + OH⁻ + 3 H₂O", "free_energy_at_25_C_kJ_per_mol": {"ωB97M-V": 34.6, "PBE0-D3(BJ)": 34.4, "r²SCAN-D4": 26.8, "LC-ωPBE-D3(BJ)": 40.3, "ωB97M-V in C-PCM": 35.9}, "energy_without_thermal_terms_by_ωB97M-V_kJ_per_mol": -37.8, "centre": "Si6", "centre's_charge": 2.09, "centre's_neighbours": [{"atoms": "Si6–O5", "group": "O(B), which leaves", "length_ang": 1.554, "bond_order": 0.92, "charge": -0.94, "hydrogen_bonds_accepted": 0}, {"atoms": "Si6–F7", "group": "F", "length_ang": 1.6, "bond_order": 0.64, "charge": -0.58, "hydrogen_bonds_accepted": 0, "angle_from_the_leaving_atom": 112}, {"atoms": "Si6–F8", "group": "F", "length_ang": 1.598, "bond_order": 0.64, "charge": -0.58, "hydrogen_bonds_accepted": 0, "angle_from_the_leaving_atom": 116}, {"atoms": "Si6–F9", "group": "F", "length_ang": 1.598, "bond_order": 0.63, "charge": -0.57, "hydrogen_bonds_accepted": 0, "angle_from_the_leaving_atom": 115}]}, {"point": "saddle 1", "what": "Between the two ends of its descents, Si6–O13 forms and H23 moves from O13 to O11.", "unstable_mode_per_cm": "119i", "that_mode_mostly_changes": ["Si6–O13"], "free_energy_at_25_C_kJ_per_mol": {"ωB97M-V": 46.3, "PBE0-D3(BJ)": 49.7, "r²SCAN-D4": 39.4, "LC-ωPBE-D3(BJ)": 55.1, "ωB97M-V in C-PCM": 43.6}, "energy_without_thermal_terms_by_ωB97M-V_kJ_per_mol": -32.0, "centre": "Si6", "centre's_charge": 2.06, "centre's_neighbours": [{"atoms": "Si6–O5", "group": "O(B), which leaves", "length_ang": 1.562, "bond_order": 0.89, "charge": -0.92, "hydrogen_bonds_accepted": 0}, {"atoms": "Si6–F7", "group": "F", "length_ang": 1.622, "bond_order": 0.6, "charge": -0.6, "hydrogen_bonds_accepted": 0, "angle_from_the_leaving_atom": 105}, {"atoms": "Si6–F8", "group": "F", "length_ang": 1.602, "bond_order": 0.63, "charge": -0.58, "hydrogen_bonds_accepted": 0, "angle_from_the_leaving_atom": 119}, {"atoms": "Si6–F9", "group": "F", "length_ang": 1.602, "bond_order": 0.62, "charge": -0.57, "hydrogen_bonds_accepted": 0, "angle_from_the_leaving_atom": 120}, {"atoms": "Si6–O13", "group": "OH₂", "length_ang": 2.613, "bond_order": 0.12, "charge": -0.84, "hydrogen_bonds_accepted": 0, "angle_from_the_leaving_atom": 83}]}, {"point": "intermediate 1", "what": "an adduct", "molecules": "BSiH₄O₅F₃²⁻ + 3 H₂O", "free_energy_at_25_C_kJ_per_mol": {"ωB97M-V": -43.8, "PBE0-D3(BJ)": -34.7, "r²SCAN-D4": -42.7, "LC-ωPBE-D3(BJ)": -37.3, "ωB97M-V in C-PCM": -44.7}, "energy_without_thermal_terms_by_ωB97M-V_kJ_per_mol": -133.9, "centre": "Si6", "centre's_charge": 1.97, "centre's_neighbours": [{"atoms": "Si6–O5", "group": "O(B), which leaves", "length_ang": 1.626, "bond_order": 0.75, "charge": -0.92, "hydrogen_bonds_accepted": 0}, {"atoms": "Si6–F7", "group": "F", "length_ang": 1.65, "bond_order": 0.58, "charge": -0.61, "hydrogen_bonds_accepted": 0, "angle_from_the_leaving_atom": 119}, {"atoms": "Si6–F8", "group": "F", "length_ang": 1.717, "bond_order": 0.48, "charge": -0.64, "hydrogen_bonds_accepted": 0, "angle_from_the_leaving_atom": 96}, {"atoms": "Si6–F9", "group": "F", "length_ang": 1.748, "bond_order": 0.46, "charge": -0.64, "hydrogen_bonds_accepted": 1, "angle_from_the_leaving_atom": 91}, {"atoms": "Si6–O10", "group": "OH", "length_ang": 1.686, "bond_order": 0.67, "charge": -0.9, "hydrogen_bonds_accepted": 1, "angle_from_the_leaving_atom": 122}]}, {"point": "saddle 2", "what": "Between the two ends of its descents, Si6–O12 forms.", "unstable_mode_per_cm": "90i", "that_mode_mostly_changes": ["Si6–O12"], "free_energy_at_25_C_kJ_per_mol": {"ωB97M-V": 0.8, "PBE0-D3(BJ)": 15.7, "r²SCAN-D4": 3.3, "LC-ωPBE-D3(BJ)": 9.5, "ωB97M-V in C-PCM": -2.5}, "energy_without_thermal_terms_by_ωB97M-V_kJ_per_mol": -89.1, "centre": "Si6", "centre's_charge": 1.94, "centre's_neighbours": [{"atoms": "Si6–O5", "group": "O(B), which leaves", "length_ang": 1.676, "bond_order": 0.67, "charge": -0.93, "hydrogen_bonds_accepted": 0}, {"atoms": "Si6–F7", "group": "F", "length_ang": 1.697, "bond_order": 0.52, "charge": -0.65, "hydrogen_bonds_accepted": 0, "angle_from_the_leaving_atom": 165}, {"atoms": "Si6–F8", "group": "F", "length_ang": 1.666, "bond_order": 0.54, "charge": -0.63, "hydrogen_bonds_accepted": 0, "angle_from_the_leaving_atom": 99}, {"atoms": "Si6–F9", "group": "F", "length_ang": 1.724, "bond_order": 0.49, "charge": -0.62, "hydrogen_bonds_accepted": 1, "angle_from_the_leaving_atom": 89}, {"atoms": "Si6–O12", "group": "OH₂", "length_ang": 2.485, "bond_order": 0.15, "charge": -0.78, "hydrogen_bonds_accepted": 0, "angle_from_the_leaving_atom": 86}, {"atoms": "Si6–O13", "group": "OH", "length_ang": 1.73, "bond_order": 0.61, "charge": -0.91, "hydrogen_bonds_accepted": 1, "angle_from_the_leaving_atom": 94}]}, {"point": "intermediate 2", "what": "an adduct", "molecules": "BSiH₆O₆F₃²⁻ + 2 H₂O", "free_energy_at_25_C_kJ_per_mol": {"ωB97M-V": -6.0, "PBE0-D3(BJ)": 6.8, "r²SCAN-D4": -5.5, "LC-ωPBE-D3(BJ)": -1.6, "ωB97M-V in C-PCM": -10.1}, "energy_without_thermal_terms_by_ωB97M-V_kJ_per_mol": -94.7, "centre": "Si6", "centre's_charge": 1.93, "centre's_neighbours": [{"atoms": "Si6–O5", "group": "O(B), which leaves", "length_ang": 1.719, "bond_order": 0.6, "charge": -0.91, "hydrogen_bonds_accepted": 1}, {"atoms": "Si6–F7", "group": "F", "length_ang": 1.714, "bond_order": 0.5, "charge": -0.66, "hydrogen_bonds_accepted": 0, "angle_from_the_leaving_atom": 172}, {"atoms": "Si6–F8", "group": "F", "length_ang": 1.697, "bond_order": 0.51, "charge": -0.65, "hydrogen_bonds_accepted": 0, "angle_from_the_leaving_atom": 95}, {"atoms": "Si6–F9", "group": "F", "length_ang": 1.715, "bond_order": 0.5, "charge": -0.65, "hydrogen_bonds_accepted": 0, "angle_from_the_leaving_atom": 90}, {"atoms": "Si6–O12", "group": "OH₂", "length_ang": 2.034, "bond_order": 0.32, "charge": -0.73, "hydrogen_bonds_accepted": 0, "angle_from_the_leaving_atom": 88}, {"atoms": "Si6–O13", "group": "OH", "length_ang": 1.752, "bond_order": 0.58, "charge": -0.92, "hydrogen_bonds_accepted": 1, "angle_from_the_leaving_atom": 95}]}, {"point": "saddle 3", "what": "Between the two ends of its descents, H21 moves from O13 to O11 and H22 moves from O11 to O5.", "unstable_mode_per_cm": "777i", "that_mode_mostly_changes": ["O11–H22", "O5–H22"], "free_energy_at_25_C_kJ_per_mol": {"ωB97M-V": 17.8, "PBE0-D3(BJ)": 26.1, "r²SCAN-D4": 10.3, "LC-ωPBE-D3(BJ)": 19.7, "ωB97M-V in C-PCM": 16.9}, "energy_without_thermal_terms_by_ωB97M-V_kJ_per_mol": -65.8, "centre": "Si6", "centre's_charge": 1.93, "centre's_neighbours": [{"atoms": "Si6–O5", "group": "OH(B), which leaves", "length_ang": 1.773, "bond_order": 0.52, "charge": -0.82, "hydrogen_bonds_accepted": 0}, {"atoms": "Si6–F7", "group": "F", "length_ang": 1.723, "bond_order": 0.48, "charge": -0.63, "hydrogen_bonds_accepted": 1, "angle_from_the_leaving_atom": 91}, {"atoms": "Si6–F8", "group": "F", "length_ang": 1.702, "bond_order": 0.52, "charge": -0.65, "hydrogen_bonds_accepted": 0, "angle_from_the_leaving_atom": 174}, {"atoms": "Si6–F9", "group": "F", "length_ang": 1.695, "bond_order": 0.5, "charge": -0.65, "hydrogen_bonds_accepted": 0, "angle_from_the_leaving_atom": 89}, {"atoms": "Si6–O12", "group": "OH", "length_ang": 1.724, "bond_order": 0.61, "charge": -0.91, "hydrogen_bonds_accepted": 1, "angle_from_the_leaving_atom": 92}, {"atoms": "Si6–O13", "group": "OH₂", "length_ang": 1.967, "bond_order": 0.37, "charge": -0.71, "hydrogen_bonds_accepted": 0, "angle_from_the_leaving_atom": 88}], "other_changing_bonds": [{"atoms": "O5–H22", "length_ang": 1.166, "bond_order": 0.45}, {"atoms": "O11–H21", "length_ang": 1.505, "bond_order": 0.21}, {"atoms": "O11–H22", "length_ang": 1.265, "bond_order": 0.38}, {"atoms": "O13–H21", "length_ang": 1.039, "bond_order": 0.63}]}, {"point": "intermediate 3", "what": "an adduct", "molecules": "BSiH₆O₆F₃²⁻ + 2 H₂O", "free_energy_at_25_C_kJ_per_mol": {"ωB97M-V": -24.2, "PBE0-D3(BJ)": -10.9, "r²SCAN-D4": -19.8, "LC-ωPBE-D3(BJ)": -19.3, "ωB97M-V in C-PCM": -26.1}, "energy_without_thermal_terms_by_ωB97M-V_kJ_per_mol": -115.4, "centre": "Si6", "centre's_charge": 1.93, "centre's_neighbours": [{"atoms": "Si6–O5", "group": "OH(B), which leaves", "length_ang": 1.936, "bond_order": 0.38, "charge": -0.74, "hydrogen_bonds_accepted": 0}, {"atoms": "Si6–F7", "group": "F", "length_ang": 1.712, "bond_order": 0.48, "charge": -0.63, "hydrogen_bonds_accepted": 1, "angle_from_the_leaving_atom": 86}, {"atoms": "Si6–F8", "group": "F", "length_ang": 1.714, "bond_order": 0.5, "charge": -0.66, "hydrogen_bonds_accepted": 0, "angle_from_the_leaving_atom": 86}, {"atoms": "Si6–F9", "group": "F", "length_ang": 1.707, "bond_order": 0.51, "charge": -0.66, "hydrogen_bonds_accepted": 0, "angle_from_the_leaving_atom": 175}, {"atoms": "Si6–O12", "group": "OH", "length_ang": 1.749, "bond_order": 0.57, "charge": -0.92, "hydrogen_bonds_accepted": 1, "angle_from_the_leaving_atom": 91}, {"atoms": "Si6–O13", "group": "OH", "length_ang": 1.749, "bond_order": 0.57, "charge": -0.92, "hydrogen_bonds_accepted": 1, "angle_from_the_leaving_atom": 88}]}, {"point": "saddle 4", "what": "Between the two ends of its descents, Si6–O5 breaks.", "unstable_mode_per_cm": "92i", "that_mode_mostly_changes": ["O5–Si6"], "free_energy_at_25_C_kJ_per_mol": {"ωB97M-V": -11.6, "PBE0-D3(BJ)": 3.4, "r²SCAN-D4": -7.3, "LC-ωPBE-D3(BJ)": -3.1, "ωB97M-V in C-PCM": -6.5}, "energy_without_thermal_terms_by_ωB97M-V_kJ_per_mol": -97.5, "centre": "Si6", "centre's_charge": 1.96, "centre's_neighbours": [{"atoms": "Si6–O5", "group": "OH(B), which leaves", "length_ang": 2.532, "bond_order": 0.14, "charge": -0.79, "hydrogen_bonds_accepted": 0}, {"atoms": "Si6–F7", "group": "F", "length_ang": 1.677, "bond_order": 0.55, "charge": -0.63, "hydrogen_bonds_accepted": 0, "angle_from_the_leaving_atom": 74}, {"atoms": "Si6–F8", "group": "F", "length_ang": 1.705, "bond_order": 0.48, "charge": -0.6, "hydrogen_bonds_accepted": 2, "angle_from_the_leaving_atom": 85}, {"atoms": "Si6–F9", "group": "F", "length_ang": 1.696, "bond_order": 0.52, "charge": -0.64, "hydrogen_bonds_accepted": 0, "angle_from_the_leaving_atom": 84}, {"atoms": "Si6–O11", "group": "OH", "length_ang": 1.711, "bond_order": 0.63, "charge": -0.9, "hydrogen_bonds_accepted": 1, "angle_from_the_leaving_atom": 79}, {"atoms": "Si6–O12", "group": "OH", "length_ang": 1.686, "bond_order": 0.67, "charge": -0.94, "hydrogen_bonds_accepted": 0, "angle_from_the_leaving_atom": 175}]}, {"point": "the products' complex", "molecules": "SiH₂O₂F₃⁻ + BH₄O₄⁻ + 2 H₂O", "free_energy_at_25_C_kJ_per_mol": {"ωB97M-V": -49.1, "PBE0-D3(BJ)": -40.8, "r²SCAN-D4": -47.2, "LC-ωPBE-D3(BJ)": -43.4, "ωB97M-V in C-PCM": -49.4}, "energy_without_thermal_terms_by_ωB97M-V_kJ_per_mol": -135.4, "centre": "Si6", "centre's_charge": 1.98, "centre's_neighbours": [{"atoms": "Si6–O5", "group": "OH(B), which leaves", "length_ang": 3.865, "bond_order": 0, "charge": -0.8, "hydrogen_bonds_accepted": 1}, {"atoms": "Si6–F7", "group": "F", "length_ang": 1.743, "bond_order": 0.45, "charge": -0.61, "hydrogen_bonds_accepted": 2}, {"atoms": "Si6–F8", "group": "F", "length_ang": 1.647, "bond_order": 0.58, "charge": -0.61, "hydrogen_bonds_accepted": 0}, {"atoms": "Si6–F9", "group": "F", "length_ang": 1.706, "bond_order": 0.5, "charge": -0.66, "hydrogen_bonds_accepted": 0}, {"atoms": "Si6–O12", "group": "OH", "length_ang": 1.678, "bond_order": 0.68, "charge": -0.9, "hydrogen_bonds_accepted": 1}, {"atoms": "Si6–O13", "group": "OH", "length_ang": 1.647, "bond_order": 0.75, "charge": -0.95, "hydrogen_bonds_accepted": 0}]}], "barrier": {"at_25_C_kJ_per_mol": {"ωB97M-V": 61.6, "PBE0-D3(BJ)": 60.8, "r²SCAN-D4": 52.9, "LC-ωPBE-D3(BJ)": 57.0, "ωB97M-V in C-PCM": 61.5}, "range_over_the_methods_kJ_per_mol": 8.7, "that_range_as_percent_of_ωB97M-V's_barrier": 14, "by_ωB97M-V_it_runs": "from intermediate 1 to saddle 3", "its_parts_by_ωB97M-V_kJ_per_mol": {"energy_in_a_vacuum": 100.8, "the_continuum": -32.7, "zero_point_energy": -12.0, "thermal_enthalpy": -3.9, "minus_T_times_entropy": 9.5}, "the_same_rise_by_the_structures'_B3LYP-D4_kJ_per_mol": 65.5}, "rates": [{"celsius": 25, "barrier_by_ωB97M-V_kJ_per_mol": 61.6, "log10_of_the_rate_per_second_with_1_mol_per_L_of_etchant": {"ωB97M-V": 2.0, "PBE0-D3(BJ)": 2.1, "r²SCAN-D4": 3.5, "LC-ωPBE-D3(BJ)": 2.8, "ωB97M-V in C-PCM": 2.0}}, {"celsius": 80, "barrier_by_ωB97M-V_kJ_per_mol": 63.0, "log10_of_the_rate_per_second_with_1_mol_per_L_of_etchant": {"ωB97M-V": 3.5, "PBE0-D3(BJ)": 3.7, "r²SCAN-D4": 4.8, "LC-ωPBE-D3(BJ)": 3.0, "ωB97M-V in C-PCM": 3.6}}], "another_path": {"mechanism": "associative: the centre takes a new group, and the bond breaks afterwards", "points": ["the reactants' complex", "saddle 1", "intermediate 1", {"point": "saddle 5", "what": "Between the two ends of its descents, H17 moves from O10 to O11 and H19 moves from O11 to O5.", "unstable_mode_per_cm": "750i", "that_mode_mostly_changes": ["O11–H17", "O10–H17"], "free_energy_at_25_C_kJ_per_mol": {"ωB97M-V": 12.8, "PBE0-D3(BJ)": 14.6, "r²SCAN-D4": 4.9, "LC-ωPBE-D3(BJ)": 13.9, "ωB97M-V in C-PCM": 11.1}, "energy_without_thermal_terms_by_ωB97M-V_kJ_per_mol": -54.6, "centre": "Si6", "centre's_charge": 1.99, "centre's_neighbours": [{"atoms": "Si6–O5", "group": "OH(B), which leaves", "length_ang": 1.849, "bond_order": 0.45, "charge": -0.76, "hydrogen_bonds_accepted": 0}, {"atoms": "Si6–F7", "group": "F", "length_ang": 1.648, "bond_order": 0.57, "charge": -0.6, "hydrogen_bonds_accepted": 0, "angle_from_the_leaving_atom": 88}, {"atoms": "Si6–F8", "group": "F", "length_ang": 1.698, "bond_order": 0.52, "charge": -0.65, "hydrogen_bonds_accepted": 0, "angle_from_the_leaving_atom": 175}, {"atoms": "Si6–F9", "group": "F", "length_ang": 1.642, "bond_order": 0.58, "charge": -0.6, "hydrogen_bonds_accepted": 0, "angle_from_the_leaving_atom": 87}, {"atoms": "Si6–O10", "group": "OH", "length_ang": 1.622, "bond_order": 0.83, "charge": -0.99, "hydrogen_bonds_accepted": 1, "angle_from_the_leaving_atom": 91}], "other_changing_bonds": [{"atoms": "O10–H17", "length_ang": 1.169, "bond_order": 0.46}, {"atoms": "O11–H17", "length_ang": 1.256, "bond_order": 0.39}, {"atoms": "O11–H19", "length_ang": 1.672, "bond_order": 0.13}]}, {"point": "intermediate 4", "what": "an adduct", "molecules": "BSiH₄O₅F₃²⁻ + 3 H₂O", "free_energy_at_25_C_kJ_per_mol": {"ωB97M-V": 9.0, "PBE0-D3(BJ)": 13.2, "r²SCAN-D4": 8.2, "LC-ωPBE-D3(BJ)": 11.7, "ωB97M-V in C-PCM": 7.8}, "energy_without_thermal_terms_by_ωB97M-V_kJ_per_mol": -64.6, "centre": "Si6", "centre's_charge": 1.97, "centre's_neighbours": [{"atoms": "Si6–O5", "group": "OH(B), which leaves", "length_ang": 1.921, "bond_order": 0.39, "charge": -0.74, "hydrogen_bonds_accepted": 0}, {"atoms": "Si6–F7", "group": "F", "length_ang": 1.703, "bond_order": 0.52, "charge": -0.65, "hydrogen_bonds_accepted": 0, "angle_from_the_leaving_atom": 171}, {"atoms": "Si6–F8", "group": "F", "length_ang": 1.646, "bond_order": 0.58, "charge": -0.61, "hydrogen_bonds_accepted": 0, "angle_from_the_leaving_atom": 84}, {"atoms": "Si6–F9", "group": "F", "length_ang": 1.644, "bond_order": 0.58, "charge": -0.61, "hydrogen_bonds_accepted": 0, "angle_from_the_leaving_atom": 87}, {"atoms": "Si6–O12", "group": "O", "length_ang": 1.593, "bond_order": 0.9, "charge": -1.06, "hydrogen_bonds_accepted": 3, "angle_from_the_leaving_atom": 91}], "imaginary_modes_counted_as_real_per_cm": ["6i"]}, {"point": "saddle 6", "what": "Between the two ends of its descents, Si6–O5 breaks.", "unstable_mode_per_cm": "134i", "that_mode_mostly_changes": ["O5–Si6"], "free_energy_at_25_C_kJ_per_mol": {"ωB97M-V": 18.9, "PBE0-D3(BJ)": 24.7, "r²SCAN-D4": 18.0, "LC-ωPBE-D3(BJ)": 26.2, "ωB97M-V in C-PCM": 17.7}, "energy_without_thermal_terms_by_ωB97M-V_kJ_per_mol": -63.3, "centre": "Si6", "centre's_charge": 1.97, "centre's_neighbours": [{"atoms": "Si6–O5", "group": "OH(B), which leaves", "length_ang": 2.145, "bond_order": 0.27, "charge": -0.74, "hydrogen_bonds_accepted": 0}, {"atoms": "Si6–F7", "group": "F", "length_ang": 1.678, "bond_order": 0.54, "charge": -0.64, "hydrogen_bonds_accepted": 0, "angle_from_the_leaving_atom": 169}, {"atoms": "Si6–F8", "group": "F", "length_ang": 1.632, "bond_order": 0.58, "charge": -0.6, "hydrogen_bonds_accepted": 0, "angle_from_the_leaving_atom": 82}, {"atoms": "Si6–F9", "group": "F", "length_ang": 1.631, "bond_order": 0.59, "charge": -0.6, "hydrogen_bonds_accepted": 0, "angle_from_the_leaving_atom": 81}, {"atoms": "Si6–O12", "group": "O", "length_ang": 1.575, "bond_order": 0.98, "charge": -1.1, "hydrogen_bonds_accepted": 2, "angle_from_the_leaving_atom": 89}]}, "the products' complex"], "barrier_at_25_C_kJ_per_mol": {"ωB97M-V": 62.7, "PBE0-D3(BJ)": 59.4, "r²SCAN-D4": 60.6, "LC-ωPBE-D3(BJ)": 63.4, "ωB97M-V in C-PCM": 62.4}}, "a_third_path": {"mechanism": "associative: the centre takes a new group, and the bond breaks afterwards", "points": ["the reactants' complex", "saddle 1", "intermediate 1", {"point": "saddle 7", "what": "Between the two ends of its descents, H21 moves from O12 to O13 and H23 moves from O13 to O5.", "unstable_mode_per_cm": "843i", "that_mode_mostly_changes": ["O12–H21", "O13–H21"], "free_energy_at_25_C_kJ_per_mol": {"ωB97M-V": 17.8, "PBE0-D3(BJ)": 16.3, "r²SCAN-D4": 5.3, "LC-ωPBE-D3(BJ)": 18.7, "ωB97M-V in C-PCM": 10.1}, "energy_without_thermal_terms_by_ωB97M-V_kJ_per_mol": -54.2, "centre": "Si6", "centre's_charge": 2.01, "centre's_neighbours": [{"atoms": "Si6–O5", "group": "OH(B), which leaves", "length_ang": 1.81, "bond_order": 0.48, "charge": -0.77, "hydrogen_bonds_accepted": 0}, {"atoms": "Si6–F7", "group": "F", "length_ang": 1.642, "bond_order": 0.58, "charge": -0.61, "hydrogen_bonds_accepted": 0, "angle_from_the_leaving_atom": 90}, {"atoms": "Si6–F8", "group": "F", "length_ang": 1.64, "bond_order": 0.58, "charge": -0.61, "hydrogen_bonds_accepted": 0, "angle_from_the_leaving_atom": 88}, {"atoms": "Si6–F9", "group": "F", "length_ang": 1.692, "bond_order": 0.53, "charge": -0.65, "hydrogen_bonds_accepted": 0, "angle_from_the_leaving_atom": 176}, {"atoms": "Si6–O10", "group": "OH", "length_ang": 1.645, "bond_order": 0.76, "charge": -0.95, "hydrogen_bonds_accepted": 0, "angle_from_the_leaving_atom": 92}], "other_changing_bonds": [{"atoms": "O5–H23", "length_ang": 1.046, "bond_order": 0.61}, {"atoms": "O12–H21", "length_ang": 1.237, "bond_order": 0.41}, {"atoms": "O13–H21", "length_ang": 1.188, "bond_order": 0.46}, {"atoms": "O13–H23", "length_ang": 1.49, "bond_order": 0.22}]}, {"point": "intermediate 5", "what": "an adduct", "molecules": "BSiH₅O₅F₃⁻ + OH⁻ + 2 H₂O", "free_energy_at_25_C_kJ_per_mol": {"ωB97M-V": 13.5, "PBE0-D3(BJ)": 18.0, "r²SCAN-D4": 7.3, "LC-ωPBE-D3(BJ)": 17.4, "ωB97M-V in C-PCM": 7.4}, "energy_without_thermal_terms_by_ωB97M-V_kJ_per_mol": -67.7, "centre": "Si6", "centre's_charge": 2.0, "centre's_neighbours": [{"atoms": "Si6–O5", "group": "OH(B), which leaves", "length_ang": 1.809, "bond_order": 0.48, "charge": -0.77, "hydrogen_bonds_accepted": 0}, {"atoms": "Si6–F7", "group": "F", "length_ang": 1.644, "bond_order": 0.57, "charge": -0.6, "hydrogen_bonds_accepted": 0, "angle_from_the_leaving_atom": 89}, {"atoms": "Si6–F8", "group": "F", "length_ang": 1.696, "bond_order": 0.52, "charge": -0.65, "hydrogen_bonds_accepted": 0, "angle_from_the_leaving_atom": 177}, {"atoms": "Si6–F9", "group": "F", "length_ang": 1.641, "bond_order": 0.58, "charge": -0.61, "hydrogen_bonds_accepted": 0, "angle_from_the_leaving_atom": 89}, {"atoms": "Si6–O12", "group": "OH", "length_ang": 1.645, "bond_order": 0.77, "charge": -0.95, "hydrogen_bonds_accepted": 0, "angle_from_the_leaving_atom": 92}]}, {"point": "saddle 8", "what": "Between the two ends of its descents, H17 moves from O10 to O13.", "unstable_mode_per_cm": "758i", "that_mode_mostly_changes": ["O13–H17", "O10–H17"], "free_energy_at_25_C_kJ_per_mol": {"ωB97M-V": 21.2, "PBE0-D3(BJ)": 24.7, "r²SCAN-D4": 12.4, "LC-ωPBE-D3(BJ)": 26.3, "ωB97M-V in C-PCM": 19.8}, "energy_without_thermal_terms_by_ωB97M-V_kJ_per_mol": -55.6, "centre": "Si6", "centre's_charge": 1.97, "centre's_neighbours": [{"atoms": "Si6–O5", "group": "OH(B), which leaves", "length_ang": 1.858, "bond_order": 0.43, "charge": -0.76, "hydrogen_bonds_accepted": 0}, {"atoms": "Si6–F7", "group": "F", "length_ang": 1.707, "bond_order": 0.52, "charge": -0.65, "hydrogen_bonds_accepted": 0, "angle_from_the_leaving_atom": 168}, {"atoms": "Si6–F8", "group": "F", "length_ang": 1.651, "bond_order": 0.56, "charge": -0.62, "hydrogen_bonds_accepted": 0, "angle_from_the_leaving_atom": 85}, {"atoms": "Si6–F9", "group": "F", "length_ang": 1.654, "bond_order": 0.55, "charge": -0.6, "hydrogen_bonds_accepted": 1, "angle_from_the_leaving_atom": 85}, {"atoms": "Si6–O10", "group": "OH", "length_ang": 1.604, "bond_order": 0.89, "charge": -1.06, "hydrogen_bonds_accepted": 0, "angle_from_the_leaving_atom": 96}], "other_changing_bonds": [{"atoms": "O10–H17", "length_ang": 1.194, "bond_order": 0.44}, {"atoms": "O13–H17", "length_ang": 1.225, "bond_order": 0.42}]}, "intermediate 4", "saddle 6", "the products' complex"], "barrier_at_25_C_kJ_per_mol": {"ωB97M-V": 65.1, "PBE0-D3(BJ)": 59.4, "r²SCAN-D4": 60.6, "LC-ωPBE-D3(BJ)": 63.5, "ωB97M-V in C-PCM": 64.4}}, "net_reaction": {"about": "That bond's reaction with the neutral reagent, between separate molecules in the continuum with no explicit water, each at 1 mol/L but for water, which is pure. Against eight measured equilibria, ωB97M-V's net reactions are 28 kJ/mol (109%) too favourable for the four in which HF replaces a borate's OH, and 6 (47%) off on average for the rest.", "smiles": "O + O[B-](O)(O)O[Si](F)(F)F >> O[B-](O)(O)O + O[Si](F)(F)F", "free_energy_at_25_C_kJ_per_mol": {"ωB97M-V": 27.5, "PBE0-D3(BJ)": 25.8, "r²SCAN-D4": 26.8, "LC-ωPBE-D3(BJ)": 26.9, "CCSD(T)": 27.3, "ωB97M-V in C-PCM": 36.8}, "energy_without_thermal_terms_by_ωB97M-V_kJ_per_mol": 45.6}, "other_saddles_or_held_points": {"about": "These are the structures' own B3LYP-D4 energies, with no thermal terms, above the reactants' complex. None is on the paths above.", "list": [{"between": ["intermediate 1", "an adduct"], "is_a_saddle": true, "energy_kJ_per_mol": 1.8, "changing_bonds_ang": ["O–H 1.27", "O–H 1.05", "O–H 1.48", "O–H 1.16"]}, {"between": ["the reactants' complex", "an adduct"], "is_a_saddle": true, "energy_kJ_per_mol": 8.6, "changing_bonds_ang": ["Si–O 2.43"]}]}, "starts_in_the_search": 9054, "doubts": ["With a charge of -2, the continuum's errors are likely to be much larger than usual."], "series": ["SiF₃ bound to a glass's dopant through O, in which what changes is the group that leaves", "SiF₃–OB(OH)₃⁻ with each etchant"], "structures_ang": {"the separate cluster": ["O 0.941 1.648 1.010", "B -0.127 0.841 0.424", "O -1.167 1.717 -0.094", "O -0.704 -0.154 1.331", "O 0.477 0.010 -0.721", "Si 0.259 -1.504 -1.063", "F 0.892 -2.541 -0.026", "F -1.261 -1.964 -1.231", "F 0.949 -1.865 -2.458", "H 1.656 1.082 1.333", "H -0.783 2.455 -0.588", "H -1.132 0.275 2.084"], "the reactants' complex": ["O 1.151 0.642 -1.071", "B 0.671 -0.672 -1.428", "O 1.731 -1.496 -1.995", "O -0.445 -0.590 -2.376", "O 0.181 -1.376 -0.133", "Si -1.057 -1.859 0.672", "F -0.705 -3.112 1.602", "F -2.301 -2.349 -0.202", "F -1.670 -0.794 1.693", "O 2.712 0.521 1.215", "O -0.581 2.109 0.367", "O 0.437 1.379 2.614", "O -2.418 0.945 -1.131", "H 0.475 1.193 -0.576", "H 2.471 -1.573 -1.376", "H -0.724 -1.470 -2.665", "H 2.256 0.520 0.338", "H -0.472 3.057 0.203", "H 0.007 1.697 1.732", "H -0.112 0.634 2.898", "H 1.984 0.785 1.823", "H -1.824 0.368 -1.659", "H -1.768 1.441 -0.542"], "saddle 1": ["O 1.224 0.585 -1.053", "B 0.668 -0.693 -1.471", "O 1.733 -1.545 -2.005", "O -0.405 -0.576 -2.481", "O 0.039 -1.389 -0.280", "Si -1.221 -1.730 0.577", "F -0.801 -3.021 1.464", "F -2.520 -2.315 -0.154", "F -1.668 -0.749 1.763", "O 2.600 0.314 1.329", "O -0.543 2.088 0.314", "O 0.364 1.412 2.623", "O -2.224 0.342 -0.659", "H 0.551 1.171 -0.605", "H 2.503 -1.528 -1.420", "H -0.111 -0.019 -3.214", "H 2.201 0.360 0.425", "H -0.636 3.028 0.111", "H -0.015 1.732 1.721", "H -0.222 0.685 2.880", "H 1.875 0.666 1.894", "H -1.745 0.100 -1.483", "H -1.646 1.081 -0.277"], "intermediate 1": ["O -1.149 -1.683 1.071", "B -0.002 -1.690 0.122", "O -0.574 -1.583 -1.252", "O 0.817 -2.915 0.245", "O 0.834 -0.550 0.493", "Si 1.861 0.444 -0.281", "F 3.484 0.184 -0.133", "F 1.902 -0.455 -1.742", "F 1.988 1.471 1.127", "O 1.307 1.764 -1.172", "O -1.409 0.974 -1.714", "O -0.379 2.272 2.337", "O -2.289 0.789 0.959", "H -1.774 -2.389 0.856", "H 0.171 -1.538 -1.871", "H 0.319 -3.686 -0.060", "H -1.070 1.755 1.860", "H -0.533 1.402 -1.632", "H -1.191 0.013 -1.587", "H 0.462 1.974 1.939", "H 1.228 2.570 -0.642", "H -1.924 -0.130 1.052", "H -2.079 1.006 0.023"], "saddle 2": ["O -1.401 -1.246 -0.268", "B -0.417 -0.846 -1.337", "O 0.779 -1.727 -1.186", "O -0.964 -1.088 -2.686", "O -0.136 0.557 -1.140", "Si 0.725 1.502 -0.057", "F 1.318 2.284 1.328", "F 1.496 2.515 -1.131", "F -0.657 2.516 0.123", "O -3.040 1.036 -0.144", "O 2.100 -0.575 2.694", "O -0.470 0.251 1.727", "O 1.964 0.321 0.194", "H -1.631 -2.184 -0.324", "H 1.235 -1.804 -2.036", "H -1.624 -0.411 -2.892", "H 0.264 -0.171 2.212", "H 2.160 -0.246 1.751", "H -0.849 -0.453 1.143", "H -2.266 1.631 -0.087", "H -2.614 0.152 -0.206", "H 2.284 -1.524 2.640", "H 1.746 -0.490 -0.317"], "intermediate 2": ["O -1.108 -1.745 0.170", "B -0.498 -1.145 -1.067", "O 0.842 -1.775 -1.232", "O -1.280 -1.472 -2.273", "O -0.445 0.295 -0.860", "Si 0.395 1.281 0.271", "F 1.092 2.164 1.564", "F 1.024 2.351 -0.886", "F -1.003 2.256 0.460", "O 2.072 -0.689 2.773", "O -2.349 1.621 -2.163", "O -0.408 0.149 1.758", "O 1.814 0.255 0.320", "H -0.903 -2.687 0.249", "H 1.160 -1.632 -2.135", "H -2.118 -0.990 -2.274", "H 0.310 -0.143 2.361", "H -1.626 1.140 -1.662", "H -0.727 -0.691 1.295", "H 2.538 -0.043 3.325", "H 2.125 -0.325 1.839", "H -2.583 2.352 -1.574", "H 1.677 -0.527 -0.257"], "saddle 3": ["O -2.006 1.478 -0.955", "B -1.462 0.137 -0.754", "O -1.763 -0.737 -1.888", "O -2.053 -0.340 0.519", "O 0.057 0.224 -0.604", "Si 1.242 -1.086 -0.457", "F 0.158 -2.008 0.515", "F 2.430 -2.267 -0.156", "F 2.418 -0.067 -1.126", "O -1.393 1.533 2.435", "O 0.817 1.987 0.864", "O 0.750 -1.798 -1.949", "O 1.813 -0.281 1.243", "H -1.804 1.781 -1.850", "H -0.969 -1.276 -2.085", "H -1.540 -1.118 0.791", "H -1.706 0.845 1.797", "H 1.358 2.662 0.430", "H 0.974 -2.736 -2.010", "H -0.590 1.878 1.983", "H 1.537 0.720 1.240", "H 0.371 1.161 0.016", "H 1.362 -0.690 2.000"], "intermediate 3": ["O 2.889 0.277 0.430", "B 1.670 0.628 -0.283", "O 0.871 1.682 0.351", "O 1.952 1.039 -1.643", "O 0.788 -0.665 -0.312", "Si -0.108 -1.563 1.151", "F 1.345 -1.318 2.024", "F 0.544 -3.012 0.506", "F -0.778 -2.453 2.444", "O -1.032 2.555 -1.323", "O -2.513 0.181 -1.604", "O -0.681 -0.029 1.765", "O -1.519 -1.709 0.128", "H 2.648 -0.279 1.190", "H 0.278 1.238 1.002", "H 2.635 0.475 -2.031", "H -0.301 2.273 -0.701", "H -2.141 -0.473 -0.964", "H -1.601 0.129 1.517", "H -1.541 3.214 -0.829", "H 0.170 -0.613 -1.056", "H -1.988 1.002 -1.477", "H -1.585 -2.581 -0.284"], "saddle 4": ["O -3.227 0.317 0.396", "B -1.775 0.111 0.305", "O -1.154 1.199 -0.492", "O -1.306 0.078 1.701", "O -1.408 -1.152 -0.409", "Si 1.046 -1.714 -0.687", "F 0.415 -2.927 0.283", "F 1.262 -0.787 0.727", "F 0.499 -2.573 -2.044", "O -0.137 3.196 0.936", "O 0.958 -0.241 -1.553", "O 2.665 -2.174 -0.769", "O 2.287 1.790 1.054", "H -3.599 0.434 -0.489", "H -0.576 2.455 0.421", "H -0.368 -0.166 1.691", "H -0.353 0.830 -0.924", "H 0.719 -0.383 -2.480", "H -0.549 3.164 1.813", "H 1.466 2.333 1.044", "H 2.866 -2.760 -1.512", "H 1.969 0.884 0.883", "H -1.700 -1.915 0.106"], "the products' complex": ["O 1.587 -0.125 0.600", "B 1.111 0.916 1.529", "O 2.217 1.841 1.816", "O 0.637 0.357 2.822", "O -0.052 1.586 0.893", "Si -1.640 -0.770 -1.727", "F -0.667 -1.428 -0.439", "F -2.775 -1.899 -1.340", "F -2.633 -0.256 -3.015", "O 1.928 0.374 -2.103", "O -1.360 -1.447 2.286", "O -0.402 -1.188 -2.780", "O -1.718 0.716 -1.022", "H 0.841 -0.689 0.329", "H 2.598 2.173 0.991", "H 1.366 -0.068 3.294", "H 1.173 -0.170 -2.408", "H -0.649 -0.805 2.536", "H -0.478 2.201 1.507", "H -0.614 -0.996 -3.706", "H 1.885 0.289 -1.120", "H -1.246 -1.534 1.322", "H -1.109 0.922 -0.265"], "saddle 5": ["O -0.341 1.889 -1.774", "B -0.467 2.094 -0.329", "O -1.832 2.470 0.003", "O 0.489 3.076 0.137", "O -0.159 0.749 0.394", "Si 1.436 -0.143 0.674", "F 1.958 0.431 -0.779", "F 2.971 -0.819 0.936", "F 1.691 0.874 1.939", "O 0.659 -1.560 0.806", "O -1.668 -1.395 0.181", "O 1.848 -3.939 1.073", "O -2.164 -0.214 -2.240", "H 0.529 1.509 -1.964", "H -2.470 1.859 -0.391", "H 0.531 3.091 1.103", "H -0.482 -1.578 0.550", "H -2.273 -1.510 0.928", "H -0.908 0.089 0.301", "H 1.445 -3.032 0.974", "H 2.803 -3.789 1.019", "H -2.068 -0.684 -1.375", "H -1.528 0.532 -2.166"], "intermediate 4": ["O 1.907 -0.467 -0.685", "B 1.378 0.548 -1.554", "O 0.444 -0.024 -2.531", "O 2.392 1.313 -2.267", "O 0.606 1.561 -0.629", "Si -0.670 1.230 0.768", "F -1.894 1.192 1.952", "F -0.264 2.746 1.264", "F -1.816 1.241 -0.410", "O 0.375 -0.634 3.783", "O -1.332 -2.053 -1.977", "O 0.093 -0.098 1.206", "O -1.146 -2.387 0.803", "H 1.314 -0.495 0.112", "H 0.092 0.649 -3.130", "H 3.049 1.661 -1.649", "H -1.295 -2.193 -1.004", "H -0.700 -1.314 -2.147", "H 0.240 -0.415 2.813", "H -0.700 -1.505 0.992", "H -0.516 -0.623 4.162", "H -2.012 -2.326 1.230", "H 0.455 2.394 -1.100"], "saddle 6": ["O -0.098 3.256 -0.075", "B -0.064 1.796 0.039", "O -0.222 1.158 -1.264", "O 1.190 1.434 0.743", "O -1.207 1.290 0.896", "Si -1.889 -0.733 1.107", "F -2.515 -2.224 1.554", "F -0.861 -0.712 2.374", "F -3.273 0.044 1.483", "O 0.679 -2.415 -0.938", "O 1.811 -0.259 -2.431", "O -1.445 -1.006 -0.380", "O 2.185 -1.123 1.057", "H -0.810 3.524 -0.671", "H -0.696 0.299 -1.088", "H 1.940 1.877 0.324", "H 0.465 -3.356 -1.016", "H 1.556 -1.120 -2.045", "H -1.215 1.749 1.749", "H -0.186 -1.941 -0.720", "H 1.797 -0.222 0.942", "H 1.145 0.356 -2.031", "H 1.713 -1.670 0.393"], "saddle 7": ["O -1.399 1.434 1.680", "B -0.945 0.792 0.432", "O -0.358 1.768 -0.499", "O -2.011 0.070 -0.200", "O 0.140 -0.208 0.913", "Si 1.688 0.075 1.809", "F 2.451 0.347 0.380", "F 1.634 -1.501 2.261", "F 3.165 0.241 2.618", "O 1.034 1.299 2.691", "O 0.429 0.726 -2.948", "O -1.092 -1.414 -2.357", "O 0.279 -2.268 -0.557", "H -1.807 2.291 1.492", "H 0.326 2.308 -0.079", "H -1.740 -0.410 -1.016", "H 0.084 1.482 2.468", "H -0.114 -0.103 -2.887", "H 0.217 1.169 -2.094", "H -1.573 -2.098 -2.843", "H -0.407 -1.930 -1.465", "H -0.176 -3.002 -0.120", "H 0.176 -1.069 0.320"], "intermediate 5": ["O -0.962 -1.472 -1.499", "B -0.122 -1.456 -0.301", "O -0.398 -2.644 0.494", "O 1.286 -1.317 -0.697", "O -0.440 -0.200 0.521", "Si -0.342 0.116 2.299", "F 0.887 -0.971 2.403", "F -0.251 0.329 3.979", "F -1.844 -0.521 2.478", "O -0.474 0.807 -2.995", "O -0.272 2.048 -0.561", "O -0.108 1.726 2.056", "O 2.338 1.242 -0.840", "H -1.891 -1.616 -1.274", "H 0.191 -2.679 1.260", "H 1.533 -1.998 -1.337", "H -0.678 -0.069 -2.597", "H -1.077 2.578 -0.651", "H -0.444 0.692 -0.042", "H -0.112 2.012 1.094", "H 1.486 1.731 -0.792", "H -0.346 1.358 -2.179", "H 2.040 0.303 -0.820"], "saddle 8": ["O 0.224 1.432 2.507", "B 0.050 0.331 1.573", "O 1.036 -0.720 1.854", "O -1.289 -0.202 1.605", "O 0.359 0.868 0.124", "Si -0.657 1.932 -1.011", "F -1.391 3.182 -1.912", "F 0.782 2.317 -1.723", "F -1.094 2.744 0.362", "O -1.546 0.745 -1.622", "O 1.990 -0.718 -1.396", "O 0.695 -2.697 -0.041", "O -1.573 -1.531 -0.803", "H -0.305 2.185 2.206", "H 1.936 -0.365 1.878", "H -1.464 -0.758 0.812", "H -1.548 -0.381 -1.224", "H 1.633 -1.554 -0.999", "H 0.991 0.295 -0.379", "H 0.858 -2.109 0.735", "H -0.192 -2.372 -0.370", "H -2.415 -1.937 -1.050", "H 2.920 -0.686 -1.126"]}, "run_times": ["search by a learned potential (OrbMol-v2) plus a model of solvation, 3 runs (11 to 23 atoms): 87 to 1,125 s each on 16 vCPUs (AMD EPYC).", "convergence of saddles, with the descents to their ends, by B3LYP-D4 in C-PCM water, in PySCF, 11 runs (23 atoms): 258 to 706 s each on 8 vCPUs (AMD EPYC).", "relaxation of the lowest candidates by B3LYP-D4 in C-PCM water, in PySCF, 7 runs (23 atoms): 268 to 431 s each on 8 vCPUs (AMD EPYC, Intel Xeon).", "vibrations by B3LYP-D4 in C-PCM water, in PySCF, 16 runs (12 to 23 atoms): 91 to 902 s each on 16 vCPUs (AMD EPYC, Intel Xeon).", "def2-TZVPD single points in PySCF, in four functionals in SMD water, and in ωB97M-V also in C-PCM and a vacuum, 23 runs (3 to 23 atoms): 18 to 1,282 s each on 4 vCPUs (AMD EPYC, Intel Xeon).", "relaxation of the lowest candidates by B3LYP-D4 in C-PCM water, in PySCF, 5 runs (3 to 12 atoms): 16 to 202 s each on 4 vCPUs (AMD EPYC, Intel Xeon).", "vibrations by B3LYP-D4 in C-PCM water, in PySCF, 4 runs (3 to 11 atoms): 7 to 102 s each on 4 vCPUs (AMD EPYC).", "search by a learned potential (OrbMol-v2) plus a model of solvation, 3 runs (3 to 9 atoms): 10 to 204 s each on 4 vCPUs (AMD EPYC)."]}